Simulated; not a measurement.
{"formula": "Cu2MgSiTeSe3", "space_group": "Cm", "property": "point defect", "of": {"defect": "Mg vacancy"}, "method": {"name": "HSE06 supercell at one k-point, with the atoms held where r²SCAN left them after a search in PBEsol, and corrected for its size", "program": "VASP 6.6.1, with our DFT code for the band gap and the permittivities, and pydefect 0.10.1 for the correction"}, "notes": ["Charges from +2 to −2 were calculated, in a supercell of 48 atoms whose images lie 10.7 Å apart. There, at one mean-value k-point, away from Γ, VASP relaxed 18 defect structures with PBEsol, and then, with r²SCAN, the best at each charge that the defect held. A relaxation stops, often at its first step in the second functional, once it is predicted to gain under 4 meV more in the first or 8 meV in the second, and that gain is counted. One that runs out of steps may have up to 50 meV left. The size correction (after Kumagai and Oba) uses a static permittivity of 9.5 to 10.0 by axis.", "The remaining notes are on the crystal's structure and ground state.", "r²SCAN puts Cu's and Ag's filled d levels too high, so such a compound's gap is typically 0.6 to 1.1 eV too narrow, and can close."], "caution": "Some of these results are doubtful; see the notes after them.", "values": {"host_band_gap_eV": 1.78, "stable_charges": [0, -1, -2], "transition_levels": [{"charges": "0/-1", "above_valence_band_eV": null, "below_conduction_band_eV": null}, {"charges": "-1/-2", "above_valence_band_eV": null, "below_conduction_band_eV": null}]}, "structure": {"cell": {"a": 8.221, "b": 8.182, "c": 6.846, "beta": 125.95}, "sites": [["Cu", "4b", 0, 0.2374, 0], ["Mg", "2a", 0.4959, 0, 0.4671], ["Si", "2a", 0.9797, 0, 0.4823], ["Te", "2a", 0.3571, 0, 0.7535], ["Se", "2a", 0.885, 0, 0.7397], ["Se", "4b", 0.3611, 0.2746, 0.2292]], "relaxed_in": "r²SCAN", "starting_structure": "a calculated one from the Open Quantum Materials Database"}, "ground_state": {"method": "r²SCAN", "program": "our DFT code", "energy_above_hull_meV_per_atom": 49, "magnetic_order": "none"}, "notes_on_the_results": {"notes": ["VASP then ran HSE06 on three of the defect's structures and on the perfect cell, with the atoms held. Those are the states that were stable in r²SCAN or might become so, and the hybrid hasn't tested any other charge. The valence-band top is the perfect cell's highest level, moved by r²SCAN's step from its k-point to the true top, and the gap of 1.8 eV is HSE06's by our DFT code. These values leave out spin–orbit coupling, which narrows the ground state's gap by 0.04 eV.", "A carrier is widely spread in the hybrid. In so small a cell its exchange with itself and the size correction then make its level too deep, so that isn't settled. In our tests such acceptors came out 0.15 to 0.35 eV deeper than measured.", "As the Fermi level rises through the gap, the defect's charge goes from 0 to −1, then −2. (0/−1) isn't settled, and came out 0.13 eV above the valence-band top and 1.64 eV below the conduction-band bottom. (−1/−2) isn't settled, and came out 0.54 eV above the valence-band top and 1.24 eV below the conduction-band bottom. No positive state was found to be stable in the gap.", "Counting from the valence-band top, the study from r²SCAN's energies, in the same gap, has (0/−1) not settled; (−1/−2) at 0.35 eV.", "At a charge of −2, its 3 nearest Se (at first 2.60 Å away) move about 0.1 Å inwards, and its nearest Te (at first 2.79 Å away) moves about 0.25 Å inwards. At a charge of −1, with one unpaired electron and 51% of the atoms' spin on three Se, one Te and three Cu, its 3 nearest Se (at first 2.60 Å away) move about 0.1 Å inwards, and its nearest Te (at first 2.79 Å away) moves about 0.25 Å inwards. At a charge of 0, its 3 nearest Se (at first 2.60 Å away) move about 0.15 Å inwards, and its nearest Te (at first 2.79 Å away) moves about 0.3 Å inwards.", "At a charge of 0 and −1 a carrier has a wide orbital, which in so small a cell gains up to 0.12 eV too much by exchange with itself, so it may be bound that much less.", "At a charge of +2 at least one starting structure didn't settle, or rearranged the whole cell, and is left out. At a charge of 0 or above, the vacancy's holes can bond the anions around it in many ways. So further starting structures brought those anions together, or moved one towards the empty site. The most promising new structures, if any, were also relaxed in r²SCAN, and count where it finds them clearly lower. A still lower one isn't ruled out."], "on_the_method": {"known_error": "This sort of defect wasn't checked systematically, but donors' levels deeper than 0.1 eV were 0.3 eV from measured ones on average, and anion vacancies' 0.5 eV."}}, "run_times": {"this_property": ["Our DFT code, r²SCAN single point (8 atoms, 60 k-points): 10 s on 4 vCPUs (AMD EPYC).", "Our DFT code, HSE06 single point with band energies (8 atoms, 75 k-points, bands at 4 k-points): 1.7 min on 16 vCPUs (AMD EPYC).", "Our DFT code, r²SCAN single point with band energies (8 atoms, 5×5×5 k-mesh, bands at 4 k-points): 16 s on 4 vCPUs (AMD EPYC).", "Our DFT code, r²SCAN DFPT Γ-point phonons, permittivity and Born charges with their ground state (8 atoms, 128 k-points, 432-point k-mesh for the density and further k-points of its own for the field's response): 2.3 min on 16 vCPUs (AMD EPYC).", "pydefect, finite-size charge corrections, 13 runs: 2 to 5 s each on 4 vCPUs, summing to 39 s.", "Its runs, timed or not, include those on the perfect crystal, and the semilocal search for the defect's structures."]}}